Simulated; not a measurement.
{"formula": "Rb3NaPb2F9", "space_group": "P-3m1", "property": "optical response and colour of a metal", "method": {"name": "r²SCAN", "program": "dft", "known_error": "In our tests on 21 metals, its reflectance near 633 nm missed the measured one by 4 percentage points in the median, but by 19 to 28 in copper, TiN and AuAl₂, and in an earlier test by 38 in VN."}, "notes": ["The spectrum is that of independent particles, without local fields or spin–orbit coupling. The free electrons' damping isn't calculated, but taken as 0.1 eV. The transitions between bands are smeared by 0.1 eV, and their lifetimes, which would smooth peaks and dips, are left out.", "A reflectance is a flat surface's at normal incidence, and the colour is that of its mirror reflection in daylight. They and ε are means over polarisations. The film is free-standing and has that mean ε, and the sunlight is AM1.5G. The sphere is far smaller than the wavelength, and a value for a range is a mean over photon energy. The dip is the lowest clear local minimum from 390 to 750 nm, and its place is only rough.", "The lowest plasmon is taken as the first energy at which ε₁ rises through zero with an ε₂ under 2, or under 5 if that zero is sharp. The strongest peak of energy loss can lie far higher."], "caution": "The crystal's structure or ground state is in some doubt; see the notes after the results.", "structure": {"cell": {"a": 6.425, "c": 8.034}, "sites": [["Rb", "1a", 0, 0, 0], ["Rb", "2d", "1/3", "2/3", 0.3573], ["Na", "1b", 0, 0, 0.5], ["Pb", "2d", "1/3", "2/3", 0.8213], ["F", "3e", 0.5, 0, 0], ["F", "6i", 0.168, 0.832, 0.659]], "relaxed_in": "r²SCAN", "starting_structure": "a calculated one from the Alexandria database"}, "values": {"unscreened_plasma_energy_of_free_electrons_eV": 1.25, "least_unscreened_plasma_energy_over_polarisations_eV": 0.35, "polarisation_of_plasmon_and_onset": "across c", "lowest_plasmon_eV": 0.84, "interband_onset_eV": 4.07, "width_of_clear_window_above_plasmon_eV": 3.23, "reflectance_percent": {"450 nm": 5, "550 nm": 4, "633 nm": 9, "650 nm": 9}, "permittivity_at_633_nm": {"ε1": 1.3, "ε2": 0.57}, "dip_in_reflectance": {"wavelength_nm": 510, "reflectance_percent": 3}, "interband_ε2": {"0.5 eV": 0.0, "0.75 eV": 0.1, "1 eV": 1.5, "1.25 eV": 2.0, "1.5 eV": 1.8, "2 eV": 0.47, "3 eV": 0.08, "5 eV": 0.54}, "colour_CIELAB": {"L*": 26, "a*": 14, "b*": 1, "C*": 15}, "sunlight_absorbed_by_an_opaque_piece_percent": 88, "daylight_through_a_10_nm_film_percent": 97, "width_of_hyperbolic_range_eV": 0.47, "absorption_of_a_small_sphere_in_water_um2_per_um3": {"400 to 700 nm": 3.0, "700 to 1350 nm": 5.6}, "mean_interband_ε2_from_800_to_2500_nm": 1.1}, "ground_state": {"method": "r²SCAN", "program": "dft", "energy_above_hull_meV_per_atom": 60, "magnetic_order": "none"}, "notes_on_the_results": {"notes": ["The free electrons' plasma energy is 1.25 eV (1.5 across c and 0.3 along c). The plasmon is given for light polarised across c, where the crystal conducts best. With the transitions between bands, the lowest plasmon lies at 0.84 eV, where that polarisation's ε₁ rises through zero and ε₂, with the free electrons' part, is 0.66. By axis, the lowest plasmons are: 0.84 eV across c and 1.98 eV (a zero at 0.12 eV is too damped) along c.", "Up to 8 eV, the mean ε₂ of the transitions between bands has local peaks of 2.0 at 1.2 eV, 0.71 at 3.3 eV, 1.1 at 4.2 eV and 3.1 at 5.7 eV. For light polarised across c, the ε₂ of the transitions between bands first reaches 1 at 4.07 eV. It stays under 1 from the plasmon up to 4.07 eV, which is a clear window of 3.23 eV.", "At 633 nm, by axis, ε is 2.0 + 0.04i across c and −0.06 + 1.6i along c. Depending on the polarisation, it reflects 3% across c and 19% along c, a contrast of 16 points.", "Between 0.5 and 5 eV, a small sphere of it in water absorbs with its most prominent peak at 0.60 eV, where its cross-section for each volume is 39 μm² per μm³ and ε is −3.3 + 1.0i for the polarisation that absorbs most. The sphere's plasmon needs ε₁ near −3.5 and a small ε₂.", "From 0.3 eV, the lowest energy that is looked at, to 0.77 eV the crystal is hyperbolic: ε₁ is negative for one polarisation and positive for another, and in both larger in size than ε₂. The loss matters least at 0.51 eV, where ε is −5.6 + 1.7i across c and 4.7 + 0.09i along c. Its upper end is set by the negative ε₁, and just beyond it ε is −0.60 + 0.60i across c.", "The remaining notes are on the crystal's structure and ground state.", "The ground state's Fermi level lies about 0.5 eV below a gap of about 4.4 eV, with 1 hole between them for every 15 atoms.", "In our runs, under 1% of the halogen-rich crystals that began from a measured structure were metals without moments. So the real crystal may distort, split its valences or take moments, and have a gap, though HSE06 seldom opened one in such a metal's own structure."]}, "run_times": {"this_property": ["r²SCAN single point with independent-particle optics (15 atoms, 288 k-points, 147 bands, k·p interpolation between the k-points): 2.2 min on 4 vCPUs (Intel Xeon)."]}}